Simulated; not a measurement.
{"formula": "LiGaBr4", "space_group": "P2_1/c", "property": "surface energy and band edges", "of": {"face": "(0 0 1)", "termination": "Br, with Br at 0.10 Å and Li at 0.92 Å beneath it as cut"}, "method": {"name": "r²SCAN+rVV10 on a slab, with HSE06 for the band edges that are marked so", "program": "dft", "known_error": "In our tests on ten faces, ionisation energies were on average 0.4 eV off in HSE06 and 0.8 in r²SCAN, and up to 1.1 and 1.7 too low (MgO), and seven faces' affinities 0.3 and 0.4 eV off on average, and up to 0.9 and 1.2; the surface energy is untested."}, "notes": ["The cut breaks 4.0 Li–Br (2.79 Å) bonds per nm², for the two new faces together.", "The slab is bare and stoichiometric. A learned potential (PET-OMat) chose its cut and starting positions, from which r²SCAN+rVV10 relaxed it, with its middle held. A reconstruction may have been missed.", "The remaining notes are on the crystal's structure and ground state.", "The gap of a halide in r²SCAN+rVV10 is typically 25 to 35% too narrow, by our tests."], "values": {"surface_energy_J_per_m2": 0.13, "ionisation_energy_eV": 7.39, "electron_affinity_eV": 3.42, "ionisation_energy_hse06_eV": 7.86, "electron_affinity_hse06_eV": 3.14, "gap_at_face_eV": 3.98, "tensile_surface_stress_averaged_over_directions_N_per_m": 0.1, "outer_atoms_move_out_from_slab_middle_A": {"Br": 0.09}}, "structure": {"cell": {"a": 7.38, "b": 6.736, "c": 13.48, "beta": 92.85}, "sites": [["Li", "4e", 0.1482, 0.0088, 0.3733], ["Ga", "4e", 0.2984, 0.1772, 0.5998], ["Br", "4e", 0.0632, 0.1745, 0.187], ["Br", "4e", 0.1892, 0.6474, 0.067], ["Br", "4e", 0.3122, 0.1726, 0.945], ["Br", "4e", 0.4315, 0.6867, 0.8052]], "relaxed_in": "r²SCAN+rVV10", "starting_structure": "a calculated one from the Materials Project", "slab": {"atoms": 48, "thickness_A": 26.9, "surface_cell": {"a": 7.38, "b": 6.74, "gamma": 90.0}}}, "ground_state": {"method": "r²SCAN+rVV10", "program": "dft", "energy_above_hull_meV_per_atom": 0, "magnetic_order": "none"}, "run_times": {"this_property": ["The learned potential PET-OMat, first guess at the structure, which DFT may not use (24 atoms): 10 s on 4 vCPUs (AMD EPYC).", "The learned potential PET-OMat, screening and relaxations of candidate slabs, 5 runs: from 5 s (at most 128 atoms) to 6.5 min (at most 128 atoms, 13 faces) on 16 vCPUs (AMD EPYC), summing to 13 min.", "r²SCAN+rVV10 relaxation in a fixed cell, 8 runs (cell with vacuum): from 15 s (24 atoms, 9 k-points, 5 steps) to 3.7 min (216 atoms, 2 k-points, 5 steps) on 16 vCPUs (AMD EPYC), summing to 9.8 min.", "r²SCAN+rVV10 single point, 12 runs: from 9 s (24 atoms, 26 k-points) to 87 s (216 atoms, 2 k-points, cell with vacuum) on 16 vCPUs, summing to 6.2 min.", "r²SCAN+rVV10 single point, 3 runs (24 atoms): from 17 s (18 k-points) to 26 s (9 k-points, cell with vacuum) on 4 vCPUs (AMD EPYC), summing to 62 s.", "r²SCAN+rVV10 single point with band energies, 4 runs (cell with vacuum): from 57 s (48 atoms, 9 k-points, bands at 16 k-points) to 8.2 min (216 atoms, 2 k-points, bands at 10 k-points) on 16 vCPUs, summing to 12 min.", "r²SCAN+rVV10 single point with band energies, 2 runs (24 atoms, bands at 1 k-point): 11 s (8 k-points) and 13 s (12 k-points) on 4 vCPUs (AMD EPYC).", "HSE06 single point with band energies (24 atoms, 8 k-points, bands at 1 k-point): 19 s on 16 vCPUs (AMD EPYC).", "HSE06 single point, 4 runs (cell with vacuum): from 31 s (24 atoms, 4 k-points) to 4.7 min (144 atoms, 1 k-point) on 16 vCPUs, summing to 6.8 min.", "Together these used 13 vCPU-hours.", "These runs were for 4 cuts of its faces together."]}}